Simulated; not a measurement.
{"formula": "Sr3SnO", "space_group": "Pm-3m", "property": "Seebeck coefficient against doping and temperature", "of": {"carriers": "holes"}, "method": {"name": "Boltzmann equation at a constant relaxation time, on r²SCAN's bands with spin–orbit coupling and without rVV10", "program": "The DFT code and BoltzTraP2 26.3.1", "known_error": "In our tests on six undoped semimetals at 300 K, it had the wrong sign in four, and missed the measured coefficients by 9 to 177 μV/K. In our tests on 18 doped crystals with gaps under 1 eV in r²SCAN, it missed 76 measured coefficients by 24 μV/K in the median, and nine in ten by under 100."}, "notes": ["BoltzTraP2 interpolated the bands from 73 k-points that symmetry leaves distinct, and misses further points near the edges by about 2 meV.", "Each mass is that of one parabolic band with as many holes and the same conductivity or Seebeck coefficient. Those are of the holes alone, and count the undoped crystal's own among them.", "While one sign of carrier conducts, the coefficient depends on how the relaxation time changes with energy, and not on its length. The second set of values has scattering in proportion to the density of states, which in doped crystals missed measurements by more, nearly always falling short, and sometimes had the wrong sign.", "Doping only moves the Fermi level in the static crystal's bands, which is crude at 10²¹ per cm³. Phonon drag and polarons are left out, and whether the crystal can be so doped or so heated isn't calculated."], "caution": "Some of these results are doubtful; see the notes after them.", "structure": {"cell": {"a": 5.122}, "sites": [["Sr", "3c", 0, 0.5, 0.5], ["Sn", "1a", 0, 0, 0], ["O", "1b", 0.5, 0.5, 0.5]], "relaxed_in": "r²SCAN+rVV10", "starting_structure": "a guess, made by putting other elements into a known structure and scaling its cell"}, "values": {"net_doping_per_cm3": [1e+18, 1e+19, 1e+20, 1e+21], "seebeck_coefficient_microvolt_per_K": {"300 K": [24, 103, 43, null], "600 K": [8, 82, 86, null], "900 K": [15, 50, 118, null]}, "seebeck_coefficient_with_scattering_by_density_of_states_microvolt_per_K": {"300 K": [20, 54, 3, null], "600 K": [29, 45, 13, null], "900 K": [30, 35, 24, null]}, "conductivity_over_relaxation_time_1e18_per_ohm_m_s": {"300 K": [1.0, 2.4, 14, null], "600 K": [2.7, 3.2, 13, null], "900 K": [5.0, 5.2, 12, null]}, "undoped_seebeck_coefficient_microvolt_per_K": {"300 K": -24, "600 K": -2, "900 K": 11}, "undoped_seebeck_coefficient_with_scattering_by_density_of_states_microvolt_per_K": {"300 K": -3, "600 K": 26, "900 K": 29}, "undoped_conductivity_over_relaxation_time_1e18_per_ohm_m_s": {"300 K": 0.99, "600 K": 2.7, "900 K": 5.0}, "undoped_carriers_of_each_sign_per_cm3": {"300 K": 1.6e+18, "600 K": 7.2e+18, "900 K": 1.8e+19}, "fermi_level_below_the_valence_band_top_eV": {"300 K": [0.0, 0.06, 0.26, null], "600 K": [0.01, 0.04, 0.24, null], "900 K": [0.02, 0.04, 0.21, null]}, "conductivity_mass_in_electron_masses": {"300 K": [0.1, 0.12, 0.21, null], "600 K": [0.14, 0.15, 0.22, null], "900 K": [0.18, 0.19, 0.24, null]}, "seebeck_mass_in_electron_masses": {"300 K": [0.19, 0.2, 0.31, null], "600 K": [0.23, 0.23, 0.33, null], "900 K": [0.28, 0.29, 0.36, null]}, "highest_power_factor_over_relaxation_time_1e10_W_per_m_K2_s": {"300 K": 2.7, "600 K": 11, "900 K": 22}, "doping_at_that_power_factor_per_cm3": {"300 K": 2e+20, "600 K": 5e+20, "900 K": 6e+20}, "seebeck_coefficient_at_that_power_factor_microvolt_per_K": {"300 K": 33, "600 K": 51, "900 K": 72}, "with_a_coefficient_of_at_least_100_microvolt_per_K": {"highest_power_factor_over_relaxation_time_1e10_W_per_m_K2_s": {"300 K": 2.6, "600 K": 9.0, "900 K": 20}, "doping_at_that_power_factor_per_cm3": {"300 K": 1e+19, "600 K": 6e+19, "900 K": 2e+20}, "seebeck_coefficient_at_that_power_factor_microvolt_per_K": {"300 K": 100, "600 K": 101, "900 K": 101}}, "gap_of_these_bands_eV": 0.02}, "ground_state": {"method": "r²SCAN+rVV10", "program": "dft", "energy_above_hull_meV_per_atom": 0, "magnetic_order": "none"}, "notes_on_the_results": {"notes": ["The undoped crystal's own electrons and holes change the coefficient by 10 μV/K or more up to 10¹⁹ per cm³ at 300 K, up to 10¹⁹ at 600 K and up to 10²⁰ at 900 K, and the second set's often at heavier doping and lower temperature too. Those values hang on the gap, and on giving electrons and holes the same relaxation time. r²SCAN usually makes a gap too narrow. HSE06 gives these bands no gap.", "The bands have a gap of 0.02 eV, against a gap or overlap of under 0.05 eV without spin–orbit coupling. A narrow gap or an overlap can change much with the method, and these results with it.", "Within 0.3 eV of their top, the valence bands have maxima at a point near k = (0.04, 0, 0) (6 valleys). Here k is in the reciprocal axes of the conventional cell. Valleys with a barrier of under 15 meV between them count as one.", "If the real crystal has a gap, even HSE06 may leave it too narrow or closed, since the structure was relaxed without one, which can move the bonds that set it.", "The undoped values hang on the gap, and the coefficient above all on the assumption that electrons and holes have the same relaxation time. At 600 K the two sets disagree even in its sign, so the bands alone don't settle it.", "A null Seebeck coefficient at one doping is where the Fermi level would lie over 0.5 eV beyond the gap, which wasn't calculated.", "The highest power factor is sought among the dopings of 10¹⁷ to 10²¹ per cm³ that give the coefficient the carriers' own sign, and leave the Fermi level within 0.5 eV of the gap. At 600 and 900 K it is still rising at one of those limits. At 300, 600 and 900 K its coefficient is under 100 μV/K in size, so the carriers' own conduction of heat would leave a poor thermoelectric.", "The remaining notes are on the crystal's structure and ground state.", "The crystal's relaxation began in space group Pnma with 20 atoms in the primitive cell, and ended within 0.03 Å of the higher symmetry of space group Pm-3m.", "The ground state's bands, in r²SCAN+rVV10, touch or overlap only slightly, and that functional can close a real gap."]}, "run_times": {"this_property": ["r²SCAN single point, 2 runs (5 atoms): 3 s (5×5×5 k-mesh) and 8 s (686 k-points) on 4 vCPUs (AMD EPYC).", "r²SCAN single point with band energies, 3 runs (5 atoms, 500 k-points): from 5 s (bands at 2 k-points) to 23 s (bands at 204 k-points) on 4 vCPUs (AMD EPYC), summing to 40 s.", "r²SCAN+SOC single point with band energies, 2 runs (5 atoms, 500 k-points): 40 s (bands at 20 k-points) and 51 s (bands at 18 k-points) on 4 vCPUs (AMD EPYC).", "r²SCAN+SOC single point with band energies, 2 runs (5 atoms, 500 k-points): 14 s (bands at 34 k-points) and 17 s (bands at 25 k-points) on 16 vCPUs (AMD EPYC).", "BoltzTraP2, band interpolation and Boltzmann transport (5 atoms, 8 bands, 73 irreducible k-points): 6 s on 4 vCPUs (AMD EPYC).", "BoltzTraP2, band interpolation and search for valleys (5 atoms, 8 bands, 73 irreducible k-points): 7 s on 4 vCPUs (AMD EPYC).", "Together these used 19 vCPU-minutes."]}}